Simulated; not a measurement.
{"formula": "NiSn(PO4)2", "space_group": "P2_1/m", "property": "electric field gradients and quadrupole couplings", "method": {"name": "r²SCAN+U (U = 2.4 eV on Ni)", "program": "our DFT code", "known_error": "In our tests on 74 crystals, none a known magnet or with a U, 83 quadrupole couplings lay typically 10% from the measured ones, but small ones can be far off, and in four salts with nearly degenerate d orbitals Fe's Mössbauer splittings were mostly 1.6 to 3 times too large."}, "notes": ["The gradients are for atoms at rest. Vzz is the tensor's principal value of largest size. A coupling is the size of eQVzz/h, for the isotope's tabulated quadrupole moment Q (Stone, IAEA, INDC(NDS)-0833, 2021). A site's number counts its element's sites in the structure's order.", "Spin–orbit coupling is left out, which can move the gradients at and beside Sn. In our tests it moved some heavy elements' by next to nothing, and Bi's in Bi₂Se₃ by over half.", "The gradient at Ni is less sure than the known error says. In our repeats of gradients over 0.3 × 10²¹ V/m² that passed our other checks, our DFT code's and VASP's sizes differed by over a quarter at 17 of 48 sites of Ni and 12 of 44 of Ir, against 4% of all others.", "The gradients are those of the magnetic state, whose order, uneven filling of the orbitals or slight distortion can give a site a gradient or an asymmetry that the structure's symmetry forbids. Where it makes a site's atoms differ, the largest is given. An NQR line leaves out the hyperfine field of that order, which would split it.", "The remaining notes are on the crystal's structure and ground state.", "In our tests on oxides of divalent Mn or Ni, the gap in r²SCAN with a U was mostly too narrow, by up to 1.8 eV.", "r²SCAN+U can choose the wrong magnetic order, or give one to a crystal that really has none."], "caution": "Some of these results are doubtful; see the notes after them.", "structure": {"cell": {"a": 4.856, "b": 5.828, "c": 9.839, "beta": 90.27}, "sites": [["Ni", "2e", 0.0725, 0.25, 0.2253], ["Sn", "2e", 0.4385, 0.25, 0.7258], ["P", "2e", 0.6142, 0.25, 0.4097], ["P", "2e", 0.8739, 0.25, 0.9144], ["O", "2e", 0.1822, 0.25, 0.8834], ["O", "2e", 0.309, 0.25, 0.3888], ["O", "2e", 0.6865, 0.25, 0.5618], ["O", "2e", 0.8291, 0.25, 0.0643], ["O", "4f", 0.2372, 0.5424, 0.6607], ["O", "4f", 0.2764, 0.5466, 0.1621]], "relaxed_in": "r²SCAN+U (U = 2.4 eV on Ni)", "starting_structure": "a calculated one from the Materials Project"}, "values": {"sites": {"Ni": {"Vzz_1e21_V_per_m2": -8.23, "asymmetry": 0.06, "isotope": "61Ni", "quadrupole_coupling_size_MHz": 32.2, "highest_NQR_line_MHz": 16.1}, "Sn": {"Vzz_1e21_V_per_m2": 7.16, "asymmetry": 1.0}, "P1": {"Vzz_1e21_V_per_m2": -2.46, "asymmetry": 0.63}, "P2": {"Vzz_1e21_V_per_m2": -3.89, "asymmetry": 0.42}, "O1": {"Vzz_1e21_V_per_m2": 12.0, "asymmetry": 0.31, "Vzz_axis": "at 16° to its shortest bond (to P)", "isotope": "17O", "quadrupole_coupling_size_MHz": 7.44, "highest_NQR_line_MHz": 2.19}, "O2": {"Vzz_1e21_V_per_m2": 9.22, "asymmetry": 0.21, "Vzz_axis": "towards a neighbouring P", "isotope": "17O", "quadrupole_coupling_size_MHz": 5.71, "highest_NQR_line_MHz": 1.7}, "O3": {"Vzz_1e21_V_per_m2": 11.5, "asymmetry": 0.43, "Vzz_axis": "at 21° to its shortest bond (to P)", "isotope": "17O", "quadrupole_coupling_size_MHz": 7.12, "highest_NQR_line_MHz": 2.07}, "O4": {"Vzz_1e21_V_per_m2": 9.76, "asymmetry": 0.15, "Vzz_axis": "along c (towards a neighbouring P)", "isotope": "17O", "quadrupole_coupling_size_MHz": 6.04, "highest_NQR_line_MHz": 1.8}, "O5": {"Vzz_1e21_V_per_m2": 9.9, "asymmetry": 0.91, "Vzz_axis": "at 20° to its shortest bond (to P)", "isotope": "17O", "quadrupole_coupling_size_MHz": 6.13, "highest_NQR_line_MHz": 1.64}, "O6": {"Vzz_1e21_V_per_m2": -9.36, "asymmetry": 0.76, "Vzz_axis": "at 84° to its shortest bond (to P)", "isotope": "17O", "quadrupole_coupling_size_MHz": 5.79, "highest_NQR_line_MHz": 1.59}}}, "ground_state": {"method": "r²SCAN+U", "program": "our DFT code", "energy_above_hull_meV_per_atom": 33, "magnetic_order": "antiferromagnetic"}, "notes_on_the_results": {"notes": ["By Löwdin's projections, O1's p orbital along the axis of Vzz holds 1.51 electrons, and the two across it 1.81 each on average; O3's p orbital along the axis of Vzz holds 1.51 electrons, and the two across it 1.79 each on average; O5's p orbital along the axis of Vzz holds 1.53 electrons, and the two across it 1.79 each on average. These counts move charge from anions to cations, so they compare only between sites with like neighbours, and to about 0.03 electron. In our tests such counts followed large changes of a gradient, but not always those of about 10%.", "Where the asymmetry is near 1, Vzz's sign and axis say little."]}, "run_times": {"this_property": ["Our DFT code, r²SCAN+U single point with electric field gradients (48 atoms, 64 k-points, spin-polarised): 76 s on 16 vCPUs (AMD EPYC).", "Our DFT code, r²SCAN+U single point (48 atoms, 64 k-points, spin-polarised): 88 s on 16 vCPUs (AMD EPYC).", "Together these used 44 vCPU-minutes."]}}